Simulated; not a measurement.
{"formula": "Tl2Hg2PdCl8", "space_group": "C2/m", "property": "Seebeck coefficient against doping and temperature", "of": {"carriers": "electrons"}, "method": {"name": "Boltzmann equation at a constant relaxation time, on HSE06's bands with spin–orbit coupling, as our own script fitted them to its levels and r²SCAN's", "program": "The DFT code and BoltzTraP2 26.3.1", "known_error": "In our only tests with gaps over 1 eV in r²SCAN, on three oxides and TiCoSb, whose gaps reach 2.2 eV, it fell short of all 14 measured coefficients, typically by a third. Our checks add no k-points between the lines that a note describes, so a value can occasionally be off by several times what they show, above all where many bands cross near an edge, as in a supercell."}, "notes": ["Each mass is that of one parabolic band with as many electrons and the same conductivity or Seebeck coefficient.", "While one sign of carrier conducts, the coefficient depends on how the relaxation time changes with energy, and not on its length. The second set of values has scattering in proportion to the density of states, which in doped crystals missed measurements by more, nearly always falling short, and sometimes had the wrong sign.", "The highest power factor is sought among the dopings of 10¹⁷ to 10²¹ per cm³ that give the coefficient the carriers' own sign, and leave the Fermi level within 0.5 eV of the gap.", "Doping only moves the Fermi level in the static crystal's bands, which is crude at 10²¹ per cm³. Phonon drag and polarons are left out, and whether the crystal can be so doped or so heated isn't calculated.", "The remaining notes are on the crystal's structure and ground state.", "In our tests on compounds of Rh, Ir, Pd, Pt or Au with oxygen or a halogen, the gap in r²SCAN+rVV10 was typically 30 to 50% narrower than HSE06's, which may itself be too wide."], "caution": "Some of these results are doubtful; see the notes after them.", "values": {"net_doping_per_cm3": [1e+18, 1e+19, 1e+20, 1e+21], "seebeck_coefficient_microvolt_per_K": {"300 K": [-692, -494, -295, -87], "600 K": [-726, -528, -328, -120], "900 K": [-742, -544, -344, -135]}, "seebeck_coefficient_with_scattering_by_density_of_states_microvolt_per_K": {"300 K": [-720, -522, -325, -121], "600 K": [-759, -561, -361, -149], "900 K": [-769, -571, -371, -158]}, "seebeck_coefficient_by_axis_microvolt_per_K": {"best conducting": {"300 K": [-699, -500, -301, -90], "600 K": [-730, -531, -332, -121], "900 K": [-744, -545, -346, -136]}, "second": {"300 K": [-632, -434, -234, -30], "600 K": [-675, -476, -277, -76], "900 K": [-703, -504, -306, -107]}, "third": {"300 K": [null, null, null, null], "600 K": [null, null, null, null], "900 K": [null, null, null, null]}}, "conductivity_over_relaxation_time_1e18_per_ohm_m_s": {"300 K": [0.013, 0.13, 1.3, 12], "600 K": [0.012, 0.12, 1.2, 11], "900 K": [0.011, 0.11, 1.1, 10]}, "conductivity_over_relaxation_time_by_axis_1e18_per_ohm_m_s": {"best conducting": {"300 K": [0.034, 0.34, 3.4, 33], "600 K": [0.033, 0.33, 3.3, 32], "900 K": [0.031, 0.31, 3.1, 30]}, "second": {"300 K": [0.0035, 0.035, 0.32, 1.6], "600 K": [0.002, 0.02, 0.19, 1.3], "900 K": [0.0015, 0.015, 0.15, 1.1]}, "third": {"300 K": [null, null, null, null], "600 K": [null, null, null, null], "900 K": [null, null, null, null]}}, "fermi_level_above_the_conduction_band_bottom_eV": {"300 K": [-0.15, -0.09, -0.03, 0.06], "600 K": [-0.35, -0.23, -0.1, 0.05], "900 K": [-0.54, -0.37, -0.18, 0.04]}, "conductivity_mass_in_electron_masses": {"300 K": [2.2, 2.2, 2.2, 2.4], "600 K": [2.4, 2.4, 2.4, 2.6], "900 K": [2.6, 2.6, 2.6, 2.7]}, "seebeck_mass_in_electron_masses": {"300 K": [4.7, 4.7, 4.5, 3.1], "600 K": [3.0, 3.0, 3.0, 2.2], "900 K": [2.3, 2.3, 2.2, 1.8]}, "highest_power_factor_over_relaxation_time_1e10_W_per_m_K2_s": {"300 K": 15, "600 K": 19, "900 K": 21}, "doping_at_that_power_factor_per_cm3": {"300 K": 4e+20, "600 K": 5e+20, "900 K": 5e+20}, "seebeck_coefficient_at_that_power_factor_microvolt_per_K": {"300 K": -183, "600 K": -188, "900 K": -193}, "gap_of_these_bands_eV": 2.91}, "structure": {"cell": {"a": 11.287, "b": 6.633, "c": 9.571, "beta": 108.74}, "sites": [["Tl", "4i", 0.3983, 0, 0.1663], ["Hg", "4i", 0.134, 0, 0.4029], ["Pd", "2a", 0, 0, 0], ["Cl", "4i", 0.0849, 0, 0.6959], ["Cl", "4i", 0.3517, 0, 0.5068], ["Cl", "8j", 0.138, 0.2431, 0.1305]], "relaxed_in": "r²SCAN+rVV10", "starting_structure": "a measured one from the Crystallography Open Database"}, "ground_state": {"method": "r²SCAN+rVV10", "program": "dft", "energy_above_hull_meV_per_atom": 0, "magnetic_order": "none"}, "notes_on_the_results": {"notes": ["The bands are r²SCAN's, corrected by a fit to HSE06's own levels at 48 k-points. Near the edges the fit misses a point that is left out of it by about 15 meV, on average.", "The bands have a gap of 2.91 eV, against a gap of 1.79 eV in r²SCAN with spin–orbit coupling.", "Within 0.3 eV of their bottom, the conduction bands have minima at a point near k = (0, 0.47, 0.5) (2 valleys). Here k is in the reciprocal axes of the conventional cell. Valleys with a barrier of under 15 meV between them count as one. Where two bands cross, the interpolation can make the crossing look like a valley.", "The sums count the calculated bands' states within 1.2 eV of the band edges, with BoltzTraP2's limit on the Fermi function's argument (fd._FD_XMAX) set to 60. For the second set, our script finds the mean squared velocity at each energy in bins of 0.005 meV, on up to eight randomly shifted k-meshes.", "BoltzTraP2 interpolated the bands from 1,289 k-points that symmetry leaves distinct, and misses further points near the edges by about 1 meV. The crystal's lattice planes lie up to 9.1 Å apart, so each k-point near a band edge was put on a line of 16 across the zone, at right angles to those planes. As a check, the sums were repeated with lines of half as many, and with a Fourier series that is smoother from one line to the next, each time with other random shifts. That changes the given tables of Seebeck coefficients and conductivities by 1% or less, with a coefficient's size taken as at least 86 μV/K and at most 500. The values along an axis are null wherever it conducts under 2% as well as the best, since the fit's errors of a few meV can exceed the bands' own dispersion along it.", "The values without an axis are for grains of all orientations side by side. In so low a symmetry the axes are the conductivity's principal ones, which are found anew at each doping and temperature. It can conduct under 5% as well along the second and along the third as it does at best, so the coefficient there is of little use."]}, "run_times": {"this_property": ["r²SCAN single point, 2 runs (13 atoms): 12 s (30 k-points) and 29 s (120 k-points) on 4 vCPUs (AMD EPYC).", "r²SCAN single point with band energies, 2 runs (13 atoms, 30 k-points): 9 s (bands at 78 k-points) and 12 s (bands at 49 k-points) on 16 vCPUs (AMD EPYC).", "r²SCAN+SOC single point with band energies, 9 runs (13 atoms, 30 k-points): from 11 s (bands at 5 k-points) to 39 s (bands at 86 k-points) on 16 vCPUs (AMD EPYC), summing to 3.9 min.", "Gaussian-process model of a hybrid's correction to the bands, 4 runs: 1 to 2 s each on 4 vCPUs (AMD EPYC), summing to 6 s.", "HSE06+SOC single point with band energies, 3 runs (13 atoms, 15 k-points, light settings): from 64 s (bands at 12 k-points) to 91 s (bands at 18 k-points) on 32 vCPUs (AMD EPYC), summing to 3.8 min.", "r²SCAN+SOC single point with band energies, 9 runs (13 atoms, 30 k-points): from 38 s (bands at 102 k-points) to 1.9 min (bands at 103 k-points) on 16 vCPUs (Intel Xeon), summing to 13 min.", "BoltzTraP2, band interpolation and Boltzmann transport, 3 runs (13 atoms, 10 bands): from 33 s to 50 s (both of those: 1,289 irreducible k-points) on 4 vCPUs (AMD EPYC), summing to 2.0 min.", "BoltzTraP2, band interpolation and search for valleys (13 atoms, 10 bands, 372 irreducible k-points): 12 s on 4 vCPUs (AMD EPYC).", "Together these used 6.8 vCPU-hours."]}}